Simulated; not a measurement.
{"title": "The residual resistivity of Ru (hcp) with H between the sites, 12.0 for each 100 of all its sites", "composition, at.%": {"Ru": 89.3, "H": 10.7}, "the perfect crystal": "Ru (hcp), P6_3/mmc (194)", "series": ["The residual resistivity of Ru (hcp) with H between the sites", "The residual resistivity of Ru (hcp) with defects, about 12 for each 100 of all the crystal's sites", "The residual resistivity of conductors with H between the sites, about 12 for each 100 of all the crystal's sites"], "method": "The Kubo–Greenwood formula, summed by our own script on the levels and velocities of plane-wave PAW DFT in VASP 6.6.1, in r²SCAN, PBEsol and LDA, all on structures that PBEsol relaxed at 400 eV on 2×2×2 k-points. Each method has one self-consistent run on each cell, on 8 other inequivalent k-points, at 400 eV, with a Gaussian smearing of 0.1 eV and the PBE PAW datasets H and Ru. The runs have no spin, and no moments were tried. A periodic cell conducts perfectly by itself, so each one's conductivity, as a mean over directions, was summed with an added scattering rate η of 0.1 to 0.5 eV (a Lorentzian's half width), and fitted to 1/(ρ + aη) + cη. The result is the cells' mean ρ, and the extrapolation is our own. The atoms are at rest, so it leaves out phonons, as well as grain boundaries, surfaces, spin–orbit coupling and localisation beyond the cell.", "structures found by": "Three supercells of different shapes each had 192 Ru sites. In each, 23 H atoms were put at random, but at least 2.1 Å apart, on images of one place. That place is the lowest that the learned potential PET-MAD found for a lone one, by relaxing it from 4 holes and points between neighbours. Each cell was shaken and relaxed on PET-MAD, and PBEsol then relaxed its atoms and its cell. The disorder is frozen in, and wasn't annealed. We didn't calculate whether the crystal would hold so much, or would hold it in this form, so a real film may instead have other defects, clusters or a second phase.", "our tests": "We compared about 680 of our results with about 3 defects for each 100 sites, in PBEsol, with the dilute limit by another method and program, which they needn't match exactly. In hosts with ample carriers, about 530 defects with no spin gave a median of 0.99 times that limit, with four fifths between 0.78 and 1.22 times, and all between 0.3 and 2.5. Another 70 weak scatterers, whose limit is under 5 µΩ·cm, gave 0.8 to 2.3 times, and 34 that were run with spin 0.2 to 1.9. In semimetals and other hosts with few carriers, 46 gave 0.1 to 3.3 times. That leaves out the cases that we call unresolved and ten whose guests lay in another place, and no larger amount was compared. The functionals share these errors, so their spread is no bound on them.", "lab check": "This method narrowly passed its lab check on crystals. r²SCAN (or PBEsol, for three with moments) was off by a factor of 1.32 on average, where our limit for passing is 1.35, against the measured residual resistivities of 21 crystals with 2 to 26% of vacancies or solutes. It gave 0.6 to 1.3 times the measured value, but 3.5 times for one nitride whose perfect crystal is unstable. It put in the right order all ten pairs that differ only in amount, and whose measured values differ by over 20%. None had interstitials or exchanged atoms, and none was of NiAl, TiN, Ru, Mo, Rh or Ir.", "results": {"r²SCAN": {"the residual resistivity, in µΩ·cm": 3.4, "the same from each cell alone, µΩ·cm": [3.0, 3.3, 3.7], "the same from η of 0.2 to 0.6 eV, µΩ·cm": 3.9, "the same for the perfect crystal, which should give zero, µΩ·cm": 0.3, "states at the Fermi level, per eV and atom": 0.73, "the perfect crystal's states there": 0.83}, "PBEsol": {"the residual resistivity, in µΩ·cm": 3.3, "the same from each cell alone, µΩ·cm": [2.9, 3.3, 3.8], "the same from η of 0.2 to 0.6 eV, µΩ·cm": 3.9, "the same for the perfect crystal, which should give zero, µΩ·cm": 0.3, "states at the Fermi level, per eV and atom": 0.75, "the perfect crystal's states there": 0.85}, "LDA": {"the residual resistivity, in µΩ·cm": 3.3, "the same from each cell alone, µΩ·cm": [3.0, 3.3, 3.7], "the same from η of 0.2 to 0.6 eV, µΩ·cm": 3.9, "the same for the perfect crystal, which should give zero, µΩ·cm": 0.3, "states at the Fermi level, per eV and atom": 0.75, "the perfect crystal's states there": 0.86}}, "the methods' range, as % of their mean": 3, "the resistivity over the number of defects for each 100 of all the sites, µΩ·cm": {"r²SCAN": 0.28, "PBEsol": 0.28, "LDA": 0.28}, "each element's rough share of the states at the Fermi level within the atoms' spheres, in r²SCAN, %": {"Ru": 100, "H": 0}, "the relaxed cells, in PBEsol": {"density, g/cm³": 12.5, "the perfect crystal's density, g/cm³": 12.7, "swelling over the perfect crystal with as many sites, % by volume (unsure by 0.5 points or more)": 1.9, "a guest's mean number of host atoms within 1.25 times its distance from the second nearest": {"Ru": 6.0}, "the largest principal strain of any cell against the perfect crystal, at equal volumes, % (unsure by up to 2 points)": 0.1, "rms move of the atoms from their sites, Å": 0.04, "shortest and typical distance from an atom of the first element to the nearest of the second, Å": {"H–H": [2.17, 2.71], "H–Ru": [1.88, 1.91], "Ru–Ru": [2.57, 2.61]}}, "the first cell": {"vectors, Å": [[5.409, -9.367, -8.524], [10.818, 0.0, 8.525], [-5.409, -9.367, 8.525]], "atoms, Å": [["H", 6.76, -7.02, 4.29], ["H", 4.06, -7.02, 8.5], ["H", 12.18, -11.71, 4.27], ["H", 8.11, -9.37, 6.41], ["H", 5.42, -4.69, 4.26], ["H", 12.18, -7.01, 2.16], ["H", 2.7, -4.69, 8.52], ["H", 6.76, -7.03, 14.92], ["H", 4.06, -7.03, 10.73], ["H", 4.06, -2.34, 4.26], ["H", 10.83, -9.37, 0.0], ["H", 5.41, -9.37, -6.41], ["H", 2.72, -9.38, 8.52], ["H", 5.42, -4.69, 8.5], ["H", 1.33, -7.03, 6.35], ["H", 8.11, -9.37, -0.03], ["H", 2.69, -14.06, 2.13], ["H", 6.76, -7.02, 2.08], ["H", 2.7, -9.37, 0.0], ["H", 2.69, -4.69, 2.11], ["H", 5.42, -9.37, 14.92], ["H", 12.17, -7.01, 6.37], ["H", 6.76, -11.72, 2.15], ["Ru", 1.32, -14.84, 1.05], ["Ru", 2.7, -15.65, 3.22], ["Ru", -0.02, -12.49, 1.07], ["Ru", 1.32, -13.25, 3.22], ["Ru", -0.01, -12.49, 5.33], ["Ru", 1.35, -13.26, 7.45], ["Ru", -1.35, -10.15, 5.32], ["Ru", -0.01, -10.93, 7.45], ["Ru", -2.66, -7.82, 5.3], ["Ru", -1.35, -8.6, 7.46], ["Ru", 2.71, -17.18, 1.07], ["Ru", 4.05, -17.94, 3.19], ["Ru", 4.06, -14.83, 5.33], ["Ru", 5.41, -15.6, 7.45], ["Ru", 2.7, -12.47, 1.05], ["Ru", 4.07, -13.26, 3.23], ["Ru", 2.7, -12.5, 5.33], ["Ru", 4.06, -13.27, 7.46], ["Ru", 1.32, -10.17, 1.1], ["Ru", 2.7, -10.93, 3.21], ["Ru", 1.34, -10.17, 5.32], ["Ru", 2.7, -10.97, 7.43], ["Ru", 1.33, -10.17, 9.61], ["Ru", 2.71, -10.93, 11.72], ["Ru", -0.01, -7.8, 1.08], ["Ru", 1.34, -8.6, 3.2], ["Ru", -0.04, -7.84, 5.3], ["Ru", 1.3, -8.62, 7.45], ["Ru", -0.01, -7.8, 9.6], ["Ru", 1.34, -8.59, 11.74], ["Ru", -1.36, -5.46, 5.33], ["Ru", -0.04, -6.24, 7.47], ["Ru", 4.08, -14.85, 1.06], ["Ru", 5.41, -15.62, 3.22], ["Ru", 2.73, -12.51, -3.17], ["Ru", 4.05, -13.27, -1.07], ["Ru", 6.75, -14.83, 5.35], ["Ru", 8.12, -15.61, 7.46], ["Ru", 5.37, -12.49, 1.05], ["Ru", 6.75, -13.3, 3.24], ["Ru", 5.4, -12.49, 5.34], ["Ru", 6.76, -13.26, 7.46], ["Ru", 5.42, -12.49, 9.59], ["Ru", 6.77, -13.26, 11.72], ["Ru", 4.07, -10.14, -3.2], ["Ru", 5.4, -10.93, -1.08], ["Ru", 4.07, -10.16, 1.08], ["Ru", 5.37, -10.92, 3.23], ["Ru", 4.05, -10.16, 5.33], ["Ru", 5.41, -10.95, 7.46], ["Ru", 4.09, -10.19, 9.62], ["Ru", 5.42, -10.93, 11.72], ["Ru", 2.74, -7.82, -3.21], ["Ru", 4.09, -8.57, -1.1], ["Ru", 2.7, -7.79, 1.08], ["Ru", 4.04, -8.6, 3.19], ["Ru", 2.72, -7.84, 5.3], ["Ru", 4.09, -8.62, 7.43], ["Ru", 2.65, -7.81, 9.63], ["Ru", 4.05, -8.63, 11.75], ["Ru", 8.1, -17.17, 5.33], ["Ru", 9.43, -17.94, 7.47], ["Ru", 1.32, -5.48, 1.04], ["Ru", 2.69, -6.28, 3.21], ["Ru", 1.33, -5.43, 5.29], ["Ru", 2.68, -6.24, 7.43], ["Ru", 6.71, -14.85, 1.09], ["Ru", 8.08, -15.59, 3.24], ["Ru", -0.01, -3.13, 1.06], ["Ru", 1.31, -3.88, 3.2], ["Ru", 5.4, -12.49, -3.2], ["Ru", 6.72, -13.25, -1.08], ["Ru", 9.47, -14.82, 9.6], ["Ru", -0.01, -15.6, 3.2], ["Ru", 8.12, -12.5, 5.34], ["Ru", 9.46, -13.27, 7.47], ["Ru", 8.12, -12.49, 9.6], ["Ru", -1.35, -13.27, 3.2], ["Ru", 6.73, -10.14, 1.06], ["Ru", 8.14, -10.92, 3.24], ["Ru", 6.73, -10.18, 5.32], ["Ru", 8.11, -10.97, 7.49], ["Ru", 6.76, -10.16, 9.6], ["Ru", 8.12, -10.94, 11.72], ["Ru", 6.8, -10.18, 13.83], ["Ru", -2.69, -10.93, 7.45], ["Ru", 5.41, -7.79, -3.21], ["Ru", 6.73, -8.56, -1.1], ["Ru", 5.37, -7.82, 1.03], ["Ru", 6.75, -8.64, 3.2], ["Ru", 5.37, -7.85, 5.34], ["Ru", 6.74, -8.59, 7.48], ["Ru", 5.47, -7.84, 9.61], ["Ru", 6.78, -8.6, 11.73], ["Ru", 5.38, -7.79, 13.82], ["Ru", -4.02, -8.6, 7.5], ["Ru", 4.07, -5.45, -3.2], ["Ru", 5.41, -6.24, -1.08], ["Ru", 4.07, -5.48, 1.02], ["Ru", 5.36, -6.26, 3.17], ["Ru", 4.03, -5.48, 5.34], ["Ru", 5.45, -6.28, 7.42], ["Ru", 4.06, -5.43, 9.64], ["Ru", 5.45, -6.22, 11.76], ["Ru", 9.46, -14.82, 5.34], ["Ru", 10.78, -15.58, 7.48], ["Ru", -2.7, -12.49, 5.33], ["Ru", 4.06, -3.9, -1.08], ["Ru", 2.7, -3.08, 1.03], ["Ru", 4.06, -3.9, 3.16], ["Ru", 2.66, -3.12, 5.33], ["Ru", 4.06, -3.85, 7.41], ["Ru", 8.14, -12.48, 1.08], ["Ru", 9.47, -13.27, 3.23], ["Ru", 1.38, -0.8, 1.04], ["Ru", 2.68, -1.53, 3.18], ["Ru", 6.75, -10.14, -3.2], ["Ru", 8.1, -10.95, -1.1], ["Ru", 0.0, -17.13, 1.05], ["Ru", 6.79, -8.56, -5.31], ["Ru", 10.79, -12.51, 5.36], ["Ru", 1.34, -13.26, -1.05], ["Ru", 9.47, -10.17, 1.1], ["Ru", 10.8, -10.91, 3.19], ["Ru", 9.49, -10.16, 5.33], ["Ru", 10.81, -10.94, 7.47], ["Ru", 9.47, -10.16, 9.6], ["Ru", -0.01, -10.94, 3.2], ["Ru", 8.11, -7.8, -3.2], ["Ru", 9.47, -8.54, -1.12], ["Ru", 8.14, -7.78, 1.06], ["Ru", 9.47, -8.6, 3.2], ["Ru", 8.16, -7.79, 5.33], ["Ru", 9.49, -8.58, 7.5], ["Ru", 8.12, -7.81, 9.6], ["Ru", -1.35, -8.59, 3.18], ["Ru", 1.35, -14.83, 5.33], ["Ru", 8.12, -6.23, -1.08], ["Ru", 6.76, -5.43, 1.02], ["Ru", 8.18, -6.2, 3.19], ["Ru", 6.81, -5.44, 5.36], ["Ru", 8.14, -6.24, 7.47], ["Ru", 6.81, -5.48, 9.61], ["Ru", 8.12, -6.25, 11.73], ["Ru", 12.18, -14.81, 5.32], ["Ru", 2.73, -15.6, -1.04], ["Ru", 5.42, -3.11, 1.04], ["Ru", 6.8, -3.87, 3.16], ["Ru", 5.45, -3.09, 5.35], ["Ru", 6.8, -3.88, 7.45], ["Ru", 10.82, -12.46, 1.1], ["Ru", 12.18, -13.3, 3.18], ["Ru", -1.35, -10.14, 9.59], ["Ru", 5.44, -1.53, 3.17], ["Ru", 9.47, -10.11, -3.19], ["Ru", 10.84, -10.95, -1.09], ["Ru", 12.17, -10.13, 5.35], ["Ru", 2.7, -10.96, -1.09], ["Ru", 10.8, -7.77, 1.07], ["Ru", 12.18, -8.61, 3.22], ["Ru", 10.8, -7.82, 5.3], ["Ru", 1.32, -8.6, -1.06], ["Ru", 9.48, -5.44, 1.05], ["Ru", 10.79, -6.21, 3.22], ["Ru", 9.47, -5.44, 5.34], ["Ru", 10.79, -6.23, 7.48], ["Ru", 9.47, -5.47, 9.6], ["Ru", -0.02, -6.25, 3.2], ["Ru", 2.71, -12.49, 9.58], ["Ru", 9.47, -3.9, 3.19], ["Ru", 8.13, -3.11, 5.32], ["Ru", 9.47, -3.9, 7.46], ["Ru", 8.13, -3.12, 9.59], ["Ru", -1.34, -3.91, 3.19], ["Ru", 6.78, -0.77, 5.33], ["Ru", 8.12, -1.57, 7.45], ["Ru", 12.2, -10.17, 1.09], ["Ru", 13.55, -10.91, 3.19], ["Ru", 5.41, -17.17, 5.32], ["Ru", 12.2, -8.56, -1.09], ["Ru", 13.55, -7.8, 1.05], ["Ru", 4.04, -8.57, -5.31], ["Ru", 6.76, -14.79, 9.57], ["Ru", 13.56, -6.22, 3.22], ["Ru", 12.18, -5.42, 5.31], ["Ru", 2.73, -6.22, -1.06], ["Ru", 10.83, -3.13, 5.32], ["Ru", 1.35, -3.89, -1.07], ["Ru", 4.03, -10.17, 13.84], ["Ru", 10.82, -1.6, 7.47], ["Ru", 14.85, -10.16, 1.04], ["Ru", 5.41, -10.96, -5.31]]}, "run_times": ["relaxations with the learned potential PET-MAD, and not DFT, 5 runs (57 to 215 atoms): 23 to 36 s each on 4 vCPUs (AMD EPYC).", "PBEsol relaxation, in VASP, 4 runs (192 to 215 atoms): 1,174 to 2,563 s each on 32 vCPUs (AMD EPYC).", "r²SCAN single point with optical matrix elements, in VASP, 6 runs (192 to 215 atoms): 1,785 to 3,545 s each on 32 vCPUs (AMD EPYC, Intel Xeon).", "PBEsol single point with optical matrix elements, in VASP, 6 runs (192 to 215 atoms): 1,474 to 2,998 s each on 32 vCPUs (AMD EPYC, Intel Xeon).", "LDA single point with optical matrix elements, in VASP, 6 runs (192 to 215 atoms): 1,938 to 3,692 s each on 32 vCPUs (AMD EPYC)."]}